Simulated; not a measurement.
{"formula": "SrCa3Mg8", "space_group": "R3m", "property": "Bader charges", "method": {"name": "r²SCAN, with Bader's analysis of the density", "program": "our DFT code", "known_error": "In our tests on over 100 crystals, our DFT code's and VASP's mean charges of an element differed by 0.01 e in the median, and by about 0.3 e at most, in perchlorates, where our DFT code's match a calculation with all the electrons."}, "notes": ["Sites are numbered by element in the order of the structure's list, and are given only where an element's atoms differ by 0.05 e or more.", "A Bader charge is not an oxidation state: in a salt it's usually smaller, and in an alloy it also counts how the atoms share the space.", "Our own script averages the atoms' charges, and gives any maximum of the density on a bond between two like atoms of a non-metal or metalloid to those atoms.", "Electrons between the atoms, as in an electride, count as an atom's unless the density has a maximum there."], "structure": {"cell": {"a": 6.272, "c": 30.747}, "sites": [["Sr", "3a", 0, 0, 0], ["Ca", "3a", 0, 0, 0.1258], ["Ca", "3a", 0, 0, 0.4996], ["Ca", "3a", 0, 0, 0.6236], ["Mg", "3a", 0, 0, 0.3121], ["Mg", "3a", 0, 0, 0.8124], ["Mg", "9b", 0.1663, 0.8337, 0.3968], ["Mg", "9b", 0.1674, 0.8326, 0.8946]], "relaxed_in": "r²SCAN", "starting_structure": "a calculated one from the Alexandria database"}, "values": {"mean_charges_e": {"Sr": 1.17, "Ca": 1.25, "Mg": -0.62}, "charges_of_unlike_sites_e": {"Mg1": -0.56, "Mg2": -0.74, "Mg3": -0.6, "Mg4": -0.61}, "mean_basin_volumes_Å3": {"Sr": 23.9, "Ca": 18.5, "Mg": 33.7}}, "ground_state": {"method": "r²SCAN", "program": "our DFT code", "energy_above_hull_meV_per_atom": 7, "magnetic_order": "none"}, "run_times": {"this_property": ["Our DFT code, r²SCAN single point with Bader charges (12 atoms, 256 k-points): 36 s on 4 vCPUs (AMD EPYC)."]}}